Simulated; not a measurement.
{"formula": "ZnS", "space_group": "P3m1", "property": "Bader charges", "method": {"name": "r²SCAN, with Bader's analysis of the density", "program": "our DFT code", "known_error": "In our tests on over 100 crystals, our DFT code's and VASP's mean charges of an element differed by 0.01 e in the median, and by about 0.3 e at most, in perchlorates, where our DFT code's match a calculation with all the electrons."}, "notes": ["A Bader charge is not an oxidation state: in a salt it's usually smaller, and in an alloy it also counts how the atoms share the space.", "Our own script averages the atoms' charges, and gives any maximum of the density on a bond between two like atoms of a non-metal or metalloid to those atoms.", "The remaining notes are on the crystal's structure and ground state.", "The gap in r²SCAN is typically 20 to 30% too narrow, by our tests."], "structure": {"cell": {"a": 3.811, "c": 68.465}, "sites": [["Zn", "1a", 0, 0, 0], ["Zn", "1a", 0, 0, 0.091], ["Zn", "1a", 0, 0, 0.182], ["Zn", "1a", 0, 0, 0.3183], ["Zn", "1a", 0, 0, 0.4547], ["Zn", "1a", 0, 0, 0.591], ["Zn", "1a", 0, 0, 0.7274], ["Zn", "1a", 0, 0, 0.8637], ["Zn", "1b", "1/3", "2/3", 0.0455], ["Zn", "1b", "1/3", "2/3", 0.2275], ["Zn", "1b", "1/3", "2/3", 0.3638], ["Zn", "1b", "1/3", "2/3", 0.5001], ["Zn", "1b", "1/3", "2/3", 0.6365], ["Zn", "1b", "1/3", "2/3", 0.7728], ["Zn", "1b", "1/3", "2/3", 0.9091], ["Zn", "1c", "2/3", "1/3", 0.1365], ["Zn", "1c", "2/3", "1/3", 0.2729], ["Zn", "1c", "2/3", "1/3", 0.4092], ["Zn", "1c", "2/3", "1/3", 0.5456], ["Zn", "1c", "2/3", "1/3", 0.6819], ["Zn", "1c", "2/3", "1/3", 0.8182], ["Zn", "1c", "2/3", "1/3", 0.9546], ["S", "1a", 0, 0, 0.0569], ["S", "1a", 0, 0, 0.1479], ["S", "1a", 0, 0, 0.2843], ["S", "1a", 0, 0, 0.4206], ["S", "1a", 0, 0, 0.5569], ["S", "1a", 0, 0, 0.6933], ["S", "1a", 0, 0, 0.8296], ["S", "1a", 0, 0, 0.9659], ["S", "1b", "1/3", "2/3", 0.0114], ["S", "1b", "1/3", "2/3", 0.1934], ["S", "1b", "1/3", "2/3", 0.3297], ["S", "1b", "1/3", "2/3", 0.466], ["S", "1b", "1/3", "2/3", 0.6024], ["S", "1b", "1/3", "2/3", 0.7387], ["S", "1b", "1/3", "2/3", 0.875], ["S", "1c", "2/3", "1/3", 0.1024], ["S", "1c", "2/3", "1/3", 0.2388], ["S", "1c", "2/3", "1/3", 0.3751], ["S", "1c", "2/3", "1/3", 0.5115], ["S", "1c", "2/3", "1/3", 0.6478], ["S", "1c", "2/3", "1/3", 0.7842], ["S", "1c", "2/3", "1/3", 0.9205]], "relaxed_in": "r²SCAN", "starting_structure": "a calculated one from the Materials Project"}, "values": {"mean_charges_e": {"Zn": 0.96, "S": -0.96}, "mean_basin_volumes_Å3": {"Zn": 13.1, "S": 26.0}}, "ground_state": {"method": "r²SCAN", "program": "our DFT code", "energy_above_hull_meV_per_atom": 0, "magnetic_order": "none"}, "run_times": {"this_property": ["Our DFT code, r²SCAN single point with Bader charges (44 atoms, 100 k-points): 40 s on 16 vCPUs (AMD EPYC)."]}}